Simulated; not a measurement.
{"material": "amorphous SiO₂/largely crystalline HfO₂ with an oxide layer of 75% Al and 25% Ba", "family": "dipole layers between amorphous silica and largely crystalline hafnia", "design": {"dopant": "Ba", "codopant": "Al", "share": 75}, "added_cations_1e14_per_cm2": {"Al": 5.44, "Ba": 1.81}, "method": "Learned potentials made this structure. NEP89 quenched the two films, and PET-MAD relaxed them, and then, with every mass set to 25 u, melted the middle of the stack at 5000 K, held it at 3200 K for 4.5 ps, cooled it to 1400 K in 9 ps and then to 100 K, and relaxed it. r²SCAN at 500 eV (PAW, Γ point, dipole correction) then relaxed it for up to 12 steps, towards 0.12 eV/Å. Atoms tagged 0 stayed where the potentials put them, and those tagged 2 moved as one body. The undoped stacks' and crystalline oxides' values were calculated beforehand in the DFT code, with the same PAW files. A threshold shift is the vacuum step of a blank, which is the same stack with a layer of HfO₂, less this stack's.", "check_against_measurements": "This method missed its check: for six elements, differences between mean shifts were 0.32 V off, where 0.25 was allowed and predicting no change gives 0.44. That supports a large change's direction, and not its size. The other quantities are unchecked. Measured with Al alone, in other stacks: +40 mV for each 10¹⁴/cm² (Suarez-Segovia et al., IEEE Electron Device Letters), and +0.12 V for 0.56 nm of its oxide (Zheng et al., IEEE Transactions on Electron Devices, 2022). No measured shift was compared for Ba.", "limits": "There is no silicon channel, gate metal or fixed charge, and the layer was put at the interface by hand. The potentials have no explicit long-range electrostatics. PET-MAD's energies favour large dipoles more than r²SCAN's do, so it probably exaggerates differences between layers. The slab's free faces can set its gap. The melt's height is fixed by an assumed volume for each oxide, which the added thickness mostly repeats.", "note": "This is one small glass. Its step scatters from glass to glass by 0.6 to 1.2 V, depending on the layer, so only the mean of many is a prediction. A state's shares are as the DFT code divides it among the atoms, and another division would give other shares.", "zero_of_the_shifts": "The blank only adds HfO₂ to HfO₂, which should shift nothing, yet its vacuum step lies 0.26 ± 0.05 V from that of the stack with no layer, for an unknown cause. So the zero of these shifts is unsure by about that much, and those from the blank were mostly more negative than the measured ones.", "threshold_shift_of_all_cells_V": {"mean": -0.43, "standard_error": 0.08, "cells": 127, "mean_from_the_stack_with_no_layer": -0.165}, "r2SCAN": {"vacuum_step_hafnia_less_silica_eV": -0.581, "slab_gap_eV": 3.719, "highest_filled_state_shares": {"O": 0.94, "Si": 0.0, "Hf": 0.06, "Al": 0.0, "Ba": 0.0}, "lowest_empty_state_shares": {"O": 0.4, "Si": 0.0, "Hf": 0.6, "Al": 0.0, "Ba": 0.0}, "threshold_shift_V": -0.836, "largest_force_left_eV_per_angstrom": 0.075, "dopants": {"Al": {"effective_coordination_number": 4.03, "oxygen_bond_angstrom": 1.777, "share_of_its_oxygens_on_Si": 0.45, "share_of_its_oxygens_on_Hf": 0.5}, "Ba": {"effective_coordination_number": 5.65, "oxygen_bond_angstrom": 2.756, "share_of_its_oxygens_on_Si": 0.43, "share_of_its_oxygens_on_Hf": 0.57}}, "Si_O_Si_bridges": 42, "oxygens_on_one_Si": 12, "O_O_bonds": 0}, "structure_from_the_learned_potentials": {"cell_angstrom": [10.5, 10.5, 29.0], "elements": "O O O O O O Si O O O O O Si Si O O Si O O Si O O Si Si O O O Si O Si Si O O O O O Si O O O Si O O Si Si Si O Si Si Si Si Si O O Si Si O O O O O Si O O Si O O O O O O O Hf O Hf Hf O Hf Hf Hf O Hf O O O O O O O Hf Hf O Hf Hf O O O O Hf O O O Hf O O O O Hf O O O O O Hf O O O Hf Hf Hf O Hf O O O Hf Hf O O O O O O O O O O Hf Hf O O O Hf O O Al O O Al Ba O Al O O Al O Al Al Ba O O O O", "tags": "1101110100001111010000111111010101100110101000101111100111111001100000012111212122221221212121112122112121121112211121111222212211221222212111221111111111111111111", "positions_angstrom": [[8.502, 3.937, 12.163], [1.288, 8.906, 13.393], [5.738, 10.232, 6.384], [5.592, 9.283, 15.923], [4.756, 2.884, 12.276], [4.885, 1.541, 10.222], [6.43, 6.566, 7.612], [8.869, 5.246, 9.971], [1.25, 0.537, 7.497], [0.655, 1.933, 5.377], [3.642, 8.702, 6.822], [6.142, 5.999, 9.134], [5.584, 1.538, 11.7], [5.073, 6.778, 10.16], [10.075, 1.189, 9.185], [7.895, 10.485, 15.494], [0.728, 7.141, 8.013], [2.195, 1.669, 9.63], [9.621, 7.134, 5.467], [8.644, 1.46, 8.352], [10.139, 5.967, 7.771], [3.02, 0.403, 5.704], [5.392, 4.331, 11.852], [1.155, 10.1, 14.431], [8.994, 8.746, 13.729], [8.148, 4.211, 14.902], [9.471, 7.404, 11.509], [1.047, 5.309, 12.904], [0.461, 9.756, 5.272], [9.272, 7.235, 13.12], [0.999, 1.764, 8.534], [4.6, 5.616, 11.22], [2.16, 6.698, 7.361], [0.618, 7.109, 9.625], [7.161, 1.592, 11.769], [4.944, 6.432, 6.898], [1.363, 0.512, 5.881], [8.181, 2.688, 9.403], [0.012, 9.675, 15.589], [7.773, 0.113, 8.126], [3.582, 0.745, 9.736], [8.379, 9.39, 5.955], [6.462, 4.065, 10.672], [7.14, 9.61, 7.012], [4.124, 10.233, 6.762], [3.674, 7.267, 7.533], [6.8, 0.133, 17.929], [10.28, 2.947, 6.362], [10.086, 6.215, 10.544], [8.919, 9.216, 15.336], [4.488, 9.258, 11.759], [8.047, 3.923, 10.526], [1.136, 3.834, 13.467], [0.056, 8.493, 7.418], [9.87, 8.713, 5.965], [6.431, 0.104, 16.311], [0.758, 1.058, 13.859], [3.928, 8.48, 13.012], [6.132, 4.676, 13.272], [3.623, 0.236, 17.522], [0.077, 3.038, 15.965], [9.252, 5.818, 6.414], [8.962, 2.128, 6.9], [7.951, 6.35, 13.343], [7.768, 4.736, 13.436], [9.746, 4.379, 5.771], [3.961, 7.389, 9.128], [6.796, 8.162, 7.676], [7.65, 5.815, 6.82], [4.055, 0.388, 8.255], [0.745, 3.134, 7.677], [3.392, 9.925, 10.679], [5.203, 6.706, 22.198], [7.476, 2.766, 17.451], [3.555, 0.672, 19.408], [6.99, 5.796, 19.416], [5.202, 2.822, 23.672], [6.909, 9.438, 19.557], [3.452, 4.118, 23.302], [1.712, 9.574, 17.349], [1.703, 2.823, 23.674], [6.954, 9.369, 23.299], [10.453, 0.339, 21.913], [6.952, 2.868, 21.717], [8.785, 9.166, 20.039], [5.205, 8.074, 23.669], [5.202, 0.014, 23.724], [10.196, 5.116, 17.859], [3.45, 2.867, 21.717], [8.92, 3.939, 16.772], [3.453, 9.369, 23.299], [9.017, 6.498, 19.996], [6.95, 4.118, 23.301], [10.181, 4.589, 19.746], [1.225, 1.105, 17.64], [10.474, 6.318, 13.719], [3.453, 0.34, 21.91], [2.717, 2.4, 15.601], [8.7, 6.704, 22.199], [10.456, 8.119, 21.713], [6.862, 7.747, 18.495], [10.357, 9.696, 18.299], [10.453, 9.366, 23.3], [1.724, 1.378, 20.175], [3.454, 5.591, 21.912], [2.508, 10.185, 15.362], [5.324, 1.507, 20.075], [1.702, 6.704, 22.197], [8.457, 7.959, 16.177], [8.54, 1.353, 20.07], [5.596, 6.667, 16.055], [8.703, 8.073, 23.67], [8.702, 0.015, 23.728], [7.01, 2.52, 19.355], [7.52, 5.499, 17.464], [2.204, 9.466, 19.38], [10.453, 2.866, 21.719], [10.456, 0.944, 19.288], [10.399, 8.027, 19.476], [1.527, 3.243, 17.528], [1.001, 7.591, 17.629], [5.204, 1.455, 22.199], [3.454, 8.118, 21.715], [1.702, 5.264, 23.724], [5.202, 5.264, 23.726], [3.643, 4.357, 19.691], [1.702, 1.454, 22.201], [8.704, 2.824, 23.674], [2.216, 4.84, 16.553], [5.689, 4.186, 19.299], [8.699, 5.264, 23.728], [6.951, 5.59, 21.912], [1.61, 6.97, 20.167], [6.956, 8.119, 21.714], [1.702, 8.073, 23.668], [6.955, 0.342, 21.911], [1.703, 0.014, 23.727], [3.517, 7.813, 19.53], [10.452, 4.118, 23.303], [2.929, 7.311, 15.342], [5.178, 6.606, 20.175], [8.194, 4.138, 19.831], [8.704, 1.456, 22.202], [10.45, 5.591, 21.914], [1.635, 4.157, 19.58], [3.681, 0.973, 15.942], [4.822, 9.435, 19.777], [3.468, 8.162, 17.497], [2.555, 7.659, 13.636], [9.29, 0.579, 11.959], [5.467, 8.162, 10.96], [4.464, 7.978, 16.017], [10.136, 2.809, 18.584], [5.43, 1.318, 15.805], [1.195, 2.627, 14.66], [2.398, 6.134, 12.881], [2.337, 6.526, 17.015], [7.099, 7.105, 16.815], [5.064, 4.116, 15.992], [3.46, 2.806, 18.438], [5.196, 0.094, 12.375], [0.484, 5.18, 11.378], [3.408, 5.925, 18.503]]}, "structure_after_r2SCAN": {"cell_angstrom": [10.5, 10.5, 29.0], "elements": "O O O O O O Si O O O O O Si Si O O Si O O Si O O Si Si O O O Si O Si Si O O O O O Si O O O Si O O Si Si Si O Si Si Si Si Si O O Si Si O O O O O Si O O Si O O O O O O O Hf O Hf Hf O Hf Hf Hf O Hf O O O O O O O Hf Hf O Hf Hf O O O O Hf O O O Hf O O O O Hf O O O O O Hf O O O Hf Hf Hf O Hf O O O Hf Hf O O O O O O O O O O Hf Hf O O O Hf O O Al O O Al Ba O Al O O Al O Al Al Ba O O O O", "tags": "1101110100001111010000111111010101100110101000101111100111111001100000012111212122221221212121112122112121121112211121111222212211221222212111221111111111111111111", "positions_angstrom": [[8.563, 3.845, 12.118], [1.399, 8.621, 13.338], [5.738, 10.232, 6.384], [5.779, 9.059, 15.801], [4.697, 2.929, 12.254], [4.864, 1.523, 10.242], [6.43, 6.566, 7.612], [8.923, 5.151, 9.93], [1.25, 0.537, 7.497], [0.655, 1.933, 5.377], [3.642, 8.702, 6.822], [6.142, 5.999, 9.134], [5.504, 1.545, 11.743], [5.107, 6.819, 10.154], [10.075, 1.202, 9.178], [8.067, 10.308, 15.424], [0.728, 7.141, 8.013], [2.197, 1.669, 9.619], [9.621, 7.134, 5.467], [8.644, 1.46, 8.352], [10.139, 5.967, 7.771], [3.02, 0.403, 5.704], [5.423, 4.343, 11.851], [1.304, 9.862, 14.32], [9.139, 8.574, 13.703], [8.249, 3.943, 14.834], [9.502, 7.222, 11.516], [1.148, 5.082, 12.825], [0.461, 9.756, 5.272], [9.396, 7.052, 13.126], [0.999, 1.764, 8.534], [4.692, 5.683, 11.256], [2.16, 6.698, 7.361], [0.631, 7.083, 9.621], [7.075, 1.588, 11.86], [4.944, 6.432, 6.898], [1.363, 0.512, 5.881], [8.128, 2.632, 9.405], [0.181, 9.49, 15.519], [7.773, 0.113, 8.126], [3.569, 0.733, 9.734], [8.379, 9.39, 5.955], [6.481, 4.055, 10.665], [7.14, 9.61, 7.012], [4.124, 10.233, 6.762], [3.674, 7.267, 7.533], [6.934, -0.09, 17.831], [10.28, 2.947, 6.362], [10.15, 6.102, 10.515], [9.089, 9.035, 15.302], [4.482, 9.242, 11.713], [8.06, 3.873, 10.512], [1.162, 3.573, 13.315], [0.056, 8.493, 7.418], [9.87, 8.713, 5.965], [6.578, -0.105, 16.216], [0.9, 0.818, 13.745], [3.986, 8.314, 12.884], [6.215, 4.591, 13.259], [3.782, 0.021, 17.391], [0.225, 2.812, 15.851], [9.252, 5.818, 6.414], [8.962, 2.128, 6.9], [8.072, 6.199, 13.444], [7.848, 4.59, 13.433], [9.746, 4.379, 5.771], [3.961, 7.389, 9.128], [6.796, 8.162, 7.676], [7.65, 5.815, 6.82], [4.055, 0.388, 8.255], [0.745, 3.134, 7.677], [3.368, 9.894, 10.645], [5.349, 6.498, 22.074], [7.61, 2.536, 17.344], [3.698, 0.455, 19.279], [7.142, 5.572, 19.317], [5.348, 2.614, 23.548], [7.056, 9.218, 19.474], [3.598, 3.91, 23.178], [1.878, 9.364, 17.228], [1.849, 2.614, 23.55], [7.1, 9.161, 23.175], [10.599, 0.131, 21.789], [7.098, 2.66, 21.593], [8.941, 8.946, 19.914], [5.351, 7.866, 23.546], [5.348, -0.194, 23.6], [10.406, 4.873, 17.755], [3.596, 2.659, 21.593], [9.067, 3.706, 16.704], [3.598, 9.16, 23.175], [9.174, 6.278, 19.879], [7.096, 3.91, 23.178], [10.339, 4.378, 19.651], [1.398, 0.897, 17.541], [10.603, 6.1, 13.658], [3.598, 0.132, 21.786], [2.859, 2.164, 15.45], [8.846, 6.496, 22.076], [10.602, 7.91, 21.589], [7.014, 7.524, 18.41], [10.524, 9.485, 18.185], [10.599, 9.158, 23.177], [1.868, 1.16, 20.055], [3.6, 5.382, 21.788], [2.666, 9.957, 15.232], [5.462, 1.295, 19.958], [1.848, 6.496, 22.073], [8.646, 7.782, 16.157], [8.679, 1.132, 19.955], [5.785, 6.443, 15.987], [8.849, 7.865, 23.546], [8.848, -0.193, 23.605], [7.151, 2.301, 19.244], [7.729, 5.288, 17.375], [2.362, 9.248, 19.262], [10.599, 2.658, 21.596], [10.6, 0.731, 19.169], [10.553, 7.812, 19.349], [1.669, 3.044, 17.422], [1.179, 7.38, 17.502], [5.35, 1.247, 22.075], [3.6, 7.909, 21.591], [1.848, 5.056, 23.601], [5.348, 5.056, 23.602], [3.79, 4.128, 19.594], [1.848, 1.246, 22.077], [8.85, 2.615, 23.55], [2.395, 4.616, 16.43], [5.844, 3.969, 19.18], [8.845, 5.056, 23.604], [7.097, 5.382, 21.788], [1.746, 6.741, 20.044], [7.102, 7.91, 21.59], [1.848, 7.864, 23.544], [7.101, 0.134, 21.787], [1.849, -0.195, 23.603], [3.671, 7.592, 19.412], [10.597, 3.91, 23.179], [3.13, 7.079, 15.253], [5.333, 6.396, 20.058], [8.355, 3.912, 19.707], [8.85, 1.247, 22.078], [10.596, 5.382, 21.79], [1.791, 3.916, 19.475], [3.83, 0.747, 15.808], [4.967, 9.219, 19.661], [3.652, 7.955, 17.397], [2.698, 7.404, 13.568], [9.21, 0.602, 12.109], [5.532, 8.242, 10.866], [4.656, 7.752, 15.934], [10.27, 2.588, 18.462], [5.58, 1.096, 15.686], [1.332, 2.395, 14.54], [2.542, 5.835, 12.885], [2.506, 6.298, 16.907], [7.284, 6.89, 16.738], [5.154, 3.91, 15.94], [3.616, 2.607, 18.305], [5.068, 0.103, 12.409], [0.604, 5.066, 11.28], [3.56, 5.696, 18.399]]}, "run_times": ["melt and quench of 2 cells with the learned potential PET-MAD, 64 runs (163 atoms): 2,420 to 5,878 s each on 4 vCPUs (AMD EPYC, Intel Xeon).", "r²SCAN relaxation, 127 runs (163 atoms): 106 to 1,000 s each on 16 vCPUs (AMD EPYC, Intel Xeon).", "HSE06 single point, 4 runs (163 atoms): 404 to 1,352 s each on 16 vCPUs (AMD EPYC, Intel Xeon)."]}